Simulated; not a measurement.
{"formula": "AmGe2VO7", "space_group": "C2", "property": "relaxed structure and formation energy", "method": {"name": "r²SCAN+U (U = 1 eV on V)", "program": "dft", "known_error": "On oxides and halides with a U in our tests, it missed measured formation enthalpies by 0.03 eV per atom and volumes by 1% on average."}, "notes": ["DFT took every step of the relaxation. No distortion of lower symmetry was looked for, except any that an order of spins or orbitals brings, so the crystal may be unstable against one.", "The values with spin–orbit coupling rest on a further run, with no atom moved and the spins started along c. All the others leave it out. With Pa to Cm we haven't tested the coupling's effect on the formation energy against measurement, and it can differ much between functionals and between programs.", "The hull is built from a list of measured and predicted phases of these elements, in the same method. Most of those were relaxed by a learned potential and then loosely by DFT, which in a few left the potential's cell as it was.", "The energies of the metals with a U, and of O₂, F₂ and Cl₂, each have a shift that is fitted to measured formation enthalpies.", "The density takes Am's mass number as 243.", "A label such as O1 counts that element's sites, in the structure's order.", "Our list of phases has no other structure of this formula, so none was compared.", "Nearly all the compounds of Am from which the hull is built are copies of like elements' compounds, so a missing competing phase is likelier than usual.", "A partly filled 5f shell has several states in r²SCAN, and a calculation can end in one that is up to 0.1 eV per atom above the lowest, with another gap and another ranking of the magnetic orders. In our tests against measurement, r²SCAN bound trivalent americium too weakly, by about 0.8 eV for each Am atom, and tetravalent by 0.4. So it can make americium divalent where it really isn't.", "The moments on americium are the spins alone, without the orbital moment. In trivalent americium, the usual kind, the orbital moment cancels the spin, so americium may really have no moment.", "Americium has no stable isotope, so this crystal is radioactive.", "With spin–orbit coupling a gap in r²SCAN+U is usually too narrow, so it needn't be nearer the real one than the gap without.", "r²SCAN+U can choose the wrong magnetic order, or give one to a crystal that really has none."], "caution": "Some of these results are doubtful; see the notes after them.", "structure": {"cell": {"a": 6.902, "b": 8.652, "c": 4.819, "beta": 99.6}, "sites": [["Am", "2a", 0, 0, 0], ["Ge", "4c", 0.224, 0.2774, 0.4232], ["V", "2a", 0, 0.5992, 0], ["O", "2b", 0, 0.1959, 0.5], ["O", "4c", 0.1141, 0.7855, 0.2602], ["O", "4c", 0.1938, 0.4474, 0.2289], ["O", "4c", 0.219, 0.6263, 0.7924]], "relaxed_in": "r²SCAN+U (U = 1 eV on V)", "before_relaxation": {"source": "a guess, made by putting other elements into another crystal's structure, with its cell estimated from like compounds, by learned potentials and a fit to DFT's volumes", "space_group": "C2", "cell": {"a": 6.869, "b": 8.626, "c": 4.78, "beta": 99.08}, "sites": [["Am", "2a", 0, 0, 0], ["Ge", "4c", 0.2259, 0.2739, 0.4257], ["V", "2a", 0, 0.5983, 0], ["O", "2b", 0, 0.1891, 0.5], ["O", "4c", 0.1133, 0.78, 0.2549], ["O", "4c", 0.1896, 0.445, 0.2305], ["O", "4c", 0.2114, 0.6194, 0.7881]]}}, "values": {"formation_energy_eV_per_atom": -2.368, "energy_above_hull_meV_per_atom": 34, "band_gap_eV": 0.51, "gap_is_direct": false, "least_direct_gap_eV": 0.58, "density_g_per_cm3": 6.45, "volume_Å3_per_atom": 12.9, "magnetic_order": "ferromagnetic", "kind_of_order_is_decided_in_this_method": false, "net_moment_μB_per_formula_unit": 8.0, "formation_energy_with_spin_orbit_eV_per_atom": -2.383, "band_gap_with_spin_orbit_eV": 0.39, "dimensions_of_bonding": 3, "is_polar": true, "nearest_neighbours_Å": {"Ge–O": 1.74, "V–O": 1.96, "Am–O": 2.3}, "neighbours": {"Am": "8 O (4 at 2.30, 2 at 2.58 and 2 at 2.95 Å)", "Ge": "4 O (2 at 1.74, 1 at 1.75 and 1 at 1.79 Å) [GeO₄ tetrahedron, angles 97 to 116°]", "V": "6 O (2 at 1.96, 2 at 2.06 and 2 at 2.11 Å) [VO₆ octahedron, angles 81 to 107°]", "O1": "2 Ge at 1.79 Å (134° apart) and 2 Am at 2.95 Å", "O2 and O4": "1 Ge at 1.74 to 1.75 Å, 1 V at 1.96 to 2.11 Å and 1 Am at 2.30 Å", "O3": "1 Ge at 1.74 Å, 1 V at 2.06 Å (Ge–O–V 147°) and 1 Am at 2.58 Å"}, "shortest_distances_of_other_pairs_Å": {"Ge–Ge": 3.3, "Am–Ge": 3.35, "Ge–V": 3.39, "Am–V": 3.47}, "lowest_mixture_of_other_formulas": [{"formula": "Am2Ge2O7", "space_group": "P-1", "share_of_atoms": 0.5, "formation_energy_eV_per_atom": -2.615, "structure_is_by_analogy": true}, {"formula": "GeO2", "space_group": "P4_2/mnm", "share_of_atoms": 0.273, "formation_energy_eV_per_atom": -1.917, "structure_is_from": "the Materials Project"}, {"formula": "V2O3", "space_group": "C2/c", "share_of_atoms": 0.227, "formation_energy_eV_per_atom": -2.517, "structure_is_from": "the Materials Project"}], "energy_above_that_mixture_meV_per_atom": 34}, "notes_on_the_results": {"notes": ["Through its 8 O, Am shares edges with 2 Ge and 3 V, and corners with 2 Am and 6 Ge. Through its 4 O, Ge shares an edge with 1 Am, and corners with 3 Am, 1 Ge (Ge–O–Ge 134°) and 3 V. Through its 6 O, V shares edges with 3 Am, and corners with 6 Ge.", "The formation energy is relative to distorted double hcp Am (antiferromagnetic in r²SCAN, unlike the real metal), diamond Ge, V's fitted energy and O₂'s fitted energy.", "The relaxed crystal is itself among the listed phases, one built by analogy with a form of EuGe₂VO₇.", "The magnetic order is undecided, since the lowest states are too close to rank with confidence.", "Occupations of the d shells' natural orbitals, out of 1 for each spin, with U = 1 eV on V: V, majority 0.99, 0.97, 0.24, 0.20, 0.15 and minority 0.21, 0.18, 0.10, 0.07, 0.06.", "The electrons with a U may settle in several states, and this is the lowest that a search found in this cell.", "The band gap is indirect, from a point near k = (0.57, 0, −0.25) to a point near k = (0.58, 0, 0.1). Both edges of the gap belong to the majority spin. The least direct gap within one spin lies at a point near k = (0.58, 0, −0.11). r²SCAN puts the filled 5f levels of americium too high and the empty ones too low, so the real gap may be much wider than r²SCAN's, as it was by 1.5 to 2 eV in our tests of three dioxides. Here k is in the reciprocal axes of the conventional cell.", "Spin–orbit coupling changes the gap by at most a third, and on average narrows the direct gaps by under a third of the least one, so the bands are taken not to be inverted by it."]}, "run_times": {"relaxation_and_ground_state": ["r²SCAN+U single point, 13 runs (spin-polarised): from 29 s (11 atoms, 36 k-points, light settings) to 1.9 min (22 atoms, 40 k-points, light settings) on 4 vCPUs (Intel Xeon), summing to 15 min.", "r²SCAN+U single point, 13 runs (spin-polarised): from 14 s (22 atoms, 45 k-points, light settings) to 2.7 min (44 atoms, 32 k-points, light settings) on 16 vCPUs, summing to 13 min.", "r²SCAN+U search for the lowest filling of the orbitals, 2 runs (11 atoms, 3×3×3 k-mesh, spin-polarised, light settings): 35 s to 1.9 min each on 4 vCPUs (Intel Xeon).", "r²SCAN+U relaxation, 3 runs (spin-polarised): from 88 s (11 atoms, 144 k-points, 6 steps) to 3.8 min (11 atoms, 144 k-points, 8 steps) on 16 vCPUs (Intel Xeon), summing to 8.3 min.", "r²SCAN+U single point with band energies, 3 runs (11 atoms, 288 k-points, spin-polarised): from 37 s (bands at 20 k-points) to 2.2 min (bands at 268 k-points) on 16 vCPUs (Intel Xeon), summing to 4.0 min.", "r²SCAN+U single point with band energies (11 atoms, 80 k-points, bands at 19 k-points, spin-polarised): 88 s on 4 vCPUs (Intel Xeon).", "r²SCAN+U+SOC single point with band energies, 2 runs (11 atoms, 80 k-points): 1.9 min (bands at 19 k-points) and 9.4 min (with a search for the band edges over many further k-points) on 16 vCPUs (Intel Xeon).", "Together these used 11 vCPU-hours."]}}